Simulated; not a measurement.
{"formula": "La2O3", "space_group": "P-3m1", "property": "surface energy and band edges", "of": {"face": "(0 1 -1 1)", "termination": "O, with La at 0.67 Å beneath it as cut"}, "method": {"name": "r²SCAN on a slab, with HSE06 for the band edges that are marked so", "program": "dft", "known_error": "In our tests on ten faces, ionisation energies were on average 0.4 eV off in HSE06 and 0.8 in r²SCAN, and up to 1.1 and 1.7 too low (MgO), and seven faces' affinities 0.3 and 0.4 eV off on average, and up to 0.9 and 1.2; the surface energy is untested."}, "notes": ["The band edges are the crystal's own, and leave out the face's states in the gap.", "The cut breaks 14.5 La–O (2.37 to 2.73 Å) bonds per nm², for the two new faces together.", "The slab is bare and stoichiometric. A learned potential (PET-OMat) chose its cut and starting positions, from which r²SCAN relaxed it, with its middle held. A reconstruction may have been missed.", "The remaining notes are on the crystal's structure and ground state.", "The gap in r²SCAN is typically 20 to 30% too narrow, by our tests."], "values": {"surface_energy_J_per_m2": 0.76, "ionisation_energy_eV": 5.26, "electron_affinity_eV": 1.03, "ionisation_energy_hse06_eV": 5.91, "electron_affinity_hse06_eV": 0.62, "gap_at_face_eV": 3.99, "filled_surface_states_above_valence_top_eV": 0.24, "tensile_surface_stress_averaged_over_directions_N_per_m": 1.4, "outer_atoms_move_out_from_slab_middle_A": {"O": -0.09}}, "measured": ["Measured on La2O3 (P-3m1): electron affinity 1.9 eV."], "structure": {"cell": {"a": 3.935, "c": 6.126}, "sites": [["La", "2d", "1/3", "2/3", 0.2461], ["O", "1a", 0, 0, 0], ["O", "2d", "1/3", "2/3", 0.6461]], "relaxed_in": "r²SCAN", "starting_structure": "a calculated one from the Materials Project", "slab": {"atoms": 35, "thickness_A": 20.8, "surface_cell": {"a": 3.94, "b": 7.28, "gamma": 105.7}}}, "ground_state": {"method": "r²SCAN", "program": "dft", "energy_above_hull_meV_per_atom": 0, "magnetic_order": "none"}, "run_times": {"this_property": ["The learned potential PET-OMat, first guess at the structure, which DFT may not use (5 atoms): 8 s on 4 vCPUs (AMD EPYC).", "The learned potential PET-OMat, screening and relaxations of candidate slabs, 3 runs (at most 128 atoms): from 21 s (1 face) to 2.4 min (12 faces) on 16 vCPUs (AMD EPYC), summing to 3.6 min.", "r²SCAN relaxation in a fixed cell, 5 runs (cell with vacuum): from 19 s (20 atoms, 25 k-points, 2 steps) to 10 min (70 atoms, 10 k-points, 7 steps) on 16 vCPUs, summing to 14 min.", "r²SCAN relaxation in a fixed cell (15 atoms, 25 k-points, cell with vacuum, 3 steps): 17 s on 4 vCPUs (AMD EPYC).", "r²SCAN single point, 9 runs: from 4 s (5 atoms, 144 k-points) to 56 s (50 atoms, 4 k-points, cell with vacuum) on 4 vCPUs (AMD EPYC), summing to 2.6 min.", "r²SCAN single point, 3 runs (cell with vacuum): from 15 s (35 atoms, 18 k-points) to 63 s (70 atoms, 12 k-points) on 16 vCPUs (AMD EPYC), summing to 1.8 min.", "r²SCAN single point with band energies, 3 runs (cell with vacuum): from 6 s (20 atoms, 36 k-points, bands at 16 k-points) to 3.2 min (70 atoms, 12 k-points, bands at 21 k-points) on 16 vCPUs (AMD EPYC), summing to 3.8 min.", "r²SCAN single point with band energies, 2 runs (5 atoms, bands at 1 k-point): 2 s (75 k-points) and 3 s (108 k-points) on 4 vCPUs (AMD EPYC).", "HSE06 single point with band energies (5 atoms, 75 k-points, bands at 5 k-points): 12 s on 16 vCPUs (AMD EPYC).", "HSE06 single point, 3 runs (cell with vacuum): from 40 s (15 atoms, 16 k-points) to 9.6 min (50 atoms, 4 k-points) on 16 vCPUs (AMD EPYC), summing to 14 min.", "Together these used 10 vCPU-hours.", "These runs were for 3 cuts of its faces together."]}}